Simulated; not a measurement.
{"formula": "BaAgAs", "space_group": "P-6m2", "property": "plasma frequency and Fermi velocity", "method": {"name": "r²SCAN+rVV10", "program": "The DFT code and BoltzTraP2 26.3.1", "known_error": "In our tests on 28 metals, its plasma frequencies missed the measured ones by 13% in the median and were mostly too high, most of all in the magnets Fe and FeSn, at 1.7 and 2.6 times the measured."}, "caution": "Some of these results are doubtful; see the notes after them.", "values": {"plasma_frequency_eV": null, "rms_fermi_velocity_1e5_m_per_s": null, "resistivity_times_mean_free_path_1e-16_ohm_m2": null}, "structure": {"cell": {"a": 4.564, "c": 4.563}, "sites": [["Ba", "1a", 0, 0, 0], ["Ag", "1d", "1/3", "2/3", 0.5], ["As", "1f", "2/3", "1/3", 0.5]], "relaxed_in": "r²SCAN+rVV10", "starting_structure": "a calculated one from the Alexandria database"}, "ground_state": {"method": "r²SCAN+rVV10", "program": "dft", "energy_above_hull_meV_per_atom": 26, "magnetic_order": "none"}, "notes_on_the_results": {"notes": ["BoltzTraP2 interpolated the bands from 1275 irreducible k-points. The sums over the Fermi surface are at 300 K, without spin–orbit coupling. The plasma frequency is Drude's, unscreened. All electrons are taken to have one mean free path λ, which isn't calculated. Correlations that make electrons heavier are left out. The figures below failed a check, so they are only a guide, and aren't given as values.", "The plasma frequency is 0.22 eV in the ab plane and 0.09 along c, with a root mean square of 0.19. The root-mean-square velocity is 3.71 × 10⁵ m/s. On their own k-mesh, these sums have 0.003 states per eV and atom at the Fermi level.", "The resistivity times λ is 4300 × 10⁻¹⁶ Ω m² in the ab plane and 19000 along c, with a harmonic mean of 5800. A product of over 999 isn't given as a value, since it is only rough, and the k-mesh's noise can make it far too low.", "With under 0.02 states per eV and atom at the Fermi level the sums are unsure, since the k-meshes may miss or misjudge such small pockets of carriers. The valence and conduction bands overlap by next to nothing, if at all, so the number of carriers depends strongly on the temperature.", "A plasma frequency under 0.2 eV may be mostly the k-mesh's noise.", "The remaining notes are on the crystal's structure and ground state.", "The crystal lies 26 meV per atom above another structure of this formula, a measured one (COD 7209304) in space group P6_3/mmc.", "The ground state's bands, in r²SCAN+rVV10, touch or overlap only slightly, and that functional can close a real gap."]}, "run_times": {"this_property": ["r²SCAN+rVV10 single point with band energies, 6 runs (3 atoms, 9×9×9 k-mesh): from 23 s (bands at 484 k-points) to 32 s (bands at 320 k-points) on 4 vCPUs (Intel Xeon), summing to 2.8 min.", "r²SCAN+rVV10 single point with band energies (3 atoms, 9×9×9 k-mesh, bands at 1,275 k-points): 17 s on 16 vCPUs (Intel Xeon).", "BoltzTraP2, band interpolation and Boltzmann transport, 4 runs (3 atoms, 3 bands): from 3 s (84 irreducible k-points) to 12 s (1,275 irreducible k-points) on 4 vCPUs (AMD EPYC), summing to 24 s.", "Together these used 17 vCPU-minutes."]}}